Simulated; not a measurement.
{"formula": "Ti5In2", "space_group": "C2/m", "property": "magnetic moments under pressure", "method": {"name": "r²SCAN, from cells of slightly less and more volume with the shape and atoms relaxed, at 0 K", "program": "dft", "known_error": "In our tests of r²SCAN on three strongly magnetic metals, the net moment's fall with pressure was within 12% of the measured one in two of them, but three times too small in YFe₂, and in 29 crystals whose d ln m/d ln V was 1 or more, another meta-GGA found no magnetic order in half, and typically differed by a factor of two in the rest."}, "notes": ["The remaining notes are on the crystal's structure and ground state.", "r²SCAN can give a metal moments that are too large, or that the real one lacks, and can choose the wrong order."], "values": {"log_moment_slope_with_log_volume": 2.57, "hydrostatic_bulk_modulus_GPa": 101}, "structure": {"cell": {"a": 9.804, "b": 4.009, "c": 6.593, "beta": 94.22}, "sites": [["Ti", "2a", 0, 0, 0], ["Ti", "4i", 0.146, 0, 0.4175], ["Ti", "4i", 0.2832, 0, 0.8564], ["In", "4i", 0.4264, 0, 0.2826]], "relaxed_in": "r²SCAN", "starting_structure": "a calculated one from the Alexandria database"}, "ground_state": {"method": "r²SCAN", "program": "dft", "energy_above_hull_meV_per_atom": 15, "magnetic_order": "antiferromagnetic"}, "notes_on_the_results": {"notes": ["With 2% less and more volume (steps of 0.02 in ln V), and the shape and atoms relaxed, in the same magnetic order, the pressure changes by +2.11 and −1.94 GPa, which is a bulk modulus of 101 GPa. Each 1% of volume changes a by 0.28%, b by 0.49% and c by 0.21%, and the angles too.", "The integral of the spin density's size, which is 0.73 μB per atom, changes by −5.25% when squeezed and by +5.02% when stretched, so d ln m/d ln V is 2.57."]}, "run_times": {"this_property": ["r²SCAN relaxation in a fixed cell, 9 runs (14 atoms, 336 k-points, spin-polarised): from 30 s (1 step) to 1.7 min (4 steps) on 16 vCPUs (Intel Xeon), summing to 9.8 min."]}}